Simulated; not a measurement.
{"formula": "LaAuZn3", "space_group": "I4mm", "property": "optical response and colour of a metal", "method": {"name": "r²SCAN", "program": "dft", "known_error": "In our tests on 21 metals, its reflectance near 633 nm missed the measured one by 4 percentage points in the median, but by 19 to 28 in copper, TiN and AuAl₂, and in an earlier test by 38 in VN."}, "notes": ["The spectrum is that of independent particles, without local fields or spin–orbit coupling. The free electrons' damping isn't calculated, but taken as 0.1 eV. The transitions between bands are smeared by 0.1 eV, and their lifetimes, which would smooth peaks and dips, are left out.", "A reflectance is a flat surface's at normal incidence, and the colour is that of its mirror reflection in daylight. They and ε are means over polarisations. The film is free-standing and has that mean ε, and the sunlight is AM1.5G. The sphere is far smaller than the wavelength, and a value for a range is a mean over photon energy.", "r²SCAN puts the filled d bands of Au too high, so any transitions from them begin too low, in a true metal by some tenths of an eV. r²SCAN misplaces the f levels of La, so the transitions from or to them are unreliable.", "The lowest plasmon is taken as the first energy at which ε₁ rises through zero with an ε₂ under 2, or under 5 if that zero is sharp. The strongest peak of energy loss can lie far higher. Over 8 eV ε₁ often grazes zero, so the plasmon can be many eV wide, and another zero could have counted. Its energy hasn't been tested against measurement."], "structure": {"cell": {"a": 4.308, "c": 10.811}, "sites": [["La", "2a", 0, 0, 0], ["Au", "2a", 0, 0, 0.3838], ["Zn", "2a", 0, 0, 0.6217], ["Zn", "4b", 0, 0.5, 0.2442]], "relaxed_in": "r²SCAN", "starting_structure": "a calculated one from the Alexandria database"}, "values": {"unscreened_plasma_energy_of_free_electrons_eV": 5.13, "least_unscreened_plasma_energy_over_polarisations_eV": 4.51, "polarisation_of_plasmon_and_onset": "across c", "lowest_plasmon_eV": 11.68, "interband_onset_eV": null, "reflectance_percent": {"450 nm": 52, "550 nm": 59, "633 nm": 62, "650 nm": 65}, "permittivity_at_633_nm": {"ε1": -7.9, "ε2": 11}, "interband_ε2": {"0.5 eV": 91, "0.75 eV": 71, "1 eV": 40, "1.25 eV": 22, "1.5 eV": 18, "2 eV": 11, "3 eV": 8.7, "5 eV": 7.1}, "plasmonic_quality_−ε1/ε2_at_633_nm": 0.7, "colour_CIELAB": {"L*": 81, "a*": -1, "b*": 6, "C*": 6}, "sunlight_absorbed_by_an_opaque_piece_percent": 32, "daylight_through_a_10_nm_film_percent": 33, "width_of_hyperbolic_range_eV": 0.0, "absorption_of_a_small_sphere_in_water_um2_per_um3": {"400 to 700 nm": 24, "700 to 1350 nm": 4.2}, "mean_interband_ε2_from_800_to_2500_nm": 46}, "ground_state": {"method": "r²SCAN", "program": "dft", "energy_above_hull_meV_per_atom": 19, "magnetic_order": "none"}, "notes_on_the_results": {"notes": ["The free electrons' plasma energy is 5.13 eV (5.4 across c and 4.5 along c). The plasmon is given for light polarised across c, where the crystal conducts best. With the transitions between bands, the lowest plasmon lies at 11.68 eV, where that polarisation's ε₁ rises through zero and ε₂, with the free electrons' part, is 1.0.", "For light polarised across c, the ε₂ of the transitions between bands is already over 1 at 0.3 eV, the lowest energy that is looked at, so no onset is given. A clear window, in which it stays under 1 just above the plasmon, is looked for only where the plasmon lies under 5 eV.", "At 633 nm, depending on the polarisation, it reflects 65% across c and 56% along c, a contrast of 9 points.", "The absorption of a small sphere of it in water has no strong, clear peak between 0.5 and 5 eV, but rises to 74 μm² per μm³ by 5 eV. The sphere's plasmon needs ε₁ near −3.5 and a small ε₂."]}, "run_times": {"this_property": ["r²SCAN single point with independent-particle optics (5 atoms, 576 k-points, 77 bands, k·p interpolation between the k-points): 48 s on 4 vCPUs (AMD EPYC)."]}}